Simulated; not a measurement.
{"formula": "ZnIn2S4", "space_group": "R3m", "property": "dielectric response", "method": {"name": "r²SCAN perturbation theory for the field, and r²SCAN+rVV10 finite displacements for the vibrations, at 0 K", "program": "dft", "known_error": "In our tests against measurements, in r²SCAN, electronic permittivities of main-group and closed-shell compounds were typically 4% too high (65 crystals), and static ones under 20 were 4% off (85, mostly measured at room temperature)."}, "notes": ["In our tests on crystals that have gaps under 1.5 eV and no Pb or Bi, the electronic permittivity was up to 40% off.", "The indices and the reflectance, at normal incidence, hold well below the gap and above the vibrations, and the polarisability is by Clausius and Mossotti's relation. A single permittivity is a mean over directions, and the single index and the reflectance follow from the mean electronic permittivity. The principal indices are listed lowest first, and the birefringence is their spread.", "Tensors have x along a and y in the plane of a and b, and a Born tensor is that of the atom at its site's listed position, with a row for each direction of the field. An element's sites are numbered in the structure's order.", "The listed frequencies are harmonic, at Γ and transverse, with each degenerate set given once. Stability away from Γ wasn't calculated.", "The static permittivity is for a cell that keeps its shape, so it leaves out any part from a piezoelectric strain.", "The remaining notes are on the crystal's structure and ground state.", "A real form can lie above another if it is made at high pressure or temperature. DFT can also misrank two forms, as r²SCAN puts rutile above anatase, and hcp Co above bcc."], "caution": "Some of these results are doubtful; see the notes after them.", "structure": {"cell": {"a": 3.875, "c": 73.333}, "sites": [["Zn", "3a", 0, 0, 0], ["Zn", "3a", 0, 0, 0.1668], ["In", "3a", 0, 0, 0.2814], ["In", "3a", 0, 0, 0.448], ["In", "3a", 0, 0, 0.5606], ["In", "3a", 0, 0, 0.7272], ["S", "3a", 0, 0, 0.0461], ["S", "3a", 0, 0, 0.1317], ["S", "3a", 0, 0, 0.2129], ["S", "3a", 0, 0, 0.5071], ["S", "3a", 0, 0, 0.5939], ["S", "3a", 0, 0, 0.6737], ["S", "3a", 0, 0, 0.7605], ["S", "3a", 0, 0, 0.9652]], "relaxed_in": "r²SCAN+rVV10", "starting_structure": "a measured one from the Crystallography Open Database"}, "values": {"static_permittivity": 12.0, "electronic_permittivity": 6.87, "ionic_permittivity": 5.09, "refractive_index": 2.62, "principal_refractive_indices": [2.58, 2.58, 2.7], "birefringence": 0.12, "reflectance_below_the_gap": 0.2, "electronic_polarisability_Å3_per_formula_unit": 25.1, "static_permittivity_tensor": [[11.9, 0, 0], [0, 11.9, 0], [0, 0, 12.2]], "electronic_permittivity_tensor": [[6.66, 0, 0], [0, 6.66, 0], [0, 0, 7.29]], "born_charges_e": [{"site": "Zn1", "mean": 2.07, "tensor": [[2.07, 0, 0], [0, 2.07, 0], [0, 0, 2.05]]}, {"site": "Zn2", "mean": 2.12, "tensor": [[2.09, 0, 0], [0, 2.09, 0], [0, 0, 2.18]]}, {"site": "In1", "mean": 3.32, "tensor": [[3.89, 0, 0], [0, 3.89, 0], [0, 0, 2.16]]}, {"site": "In2", "mean": 3.34, "tensor": [[3.9, 0, 0], [0, 3.9, 0], [0, 0, 2.24]]}, {"site": "In3", "mean": 2.8, "tensor": [[2.79, 0, 0], [0, 2.79, 0], [0, 0, 2.84]]}, {"site": "In4", "mean": 2.8, "tensor": [[2.78, 0, 0], [0, 2.78, 0], [0, 0, 2.84]]}, {"site": "S1", "mean": -1.67, "tensor": [[-2.22, 0, 0], [0, -2.22, 0], [0, 0, -0.58]]}, {"site": "S2", "mean": -2.1, "tensor": [[-2.27, 0, 0], [0, -2.27, 0], [0, 0, -1.78]]}, {"site": "S3", "mean": -1.66, "tensor": [[-2.21, 0, 0], [0, -2.21, 0], [0, 0, -0.55]]}, {"site": "S4", "mean": -2.24, "tensor": [[-2.3, 0, 0], [0, -2.3, 0], [0, 0, -2.13]]}, {"site": "S5", "mean": -2.2, "tensor": [[-1.91, 0, 0], [0, -1.91, 0], [0, 0, -2.79]]}, {"site": "S6", "mean": -2.25, "tensor": [[-2.32, 0, 0], [0, -2.32, 0], [0, 0, -2.11]]}, {"site": "S7", "mean": -2.23, "tensor": [[-1.97, 0, 0], [0, -1.97, 0], [0, 0, -2.76]]}, {"site": "S8", "mean": -2.08, "tensor": [[-2.32, 0, 0], [0, -2.32, 0], [0, 0, -1.6]]}], "infrared_active_frequencies_cm-1": [20, 24, 33, 42, 44, 79, 96, 136, 141, 150, 155, 165, 199, 234, 238, 269, 269, 289, 290, 297, 307, 313, 314, 372, 384], "permittivity_that_each_adds": [0.0, 0.01, 0.07, 0.0, 0.11, 0.0, 0.0, 0.02, 0.0, 0.54, 0.56, 1.31, 0.0, 0.61, 0.63, 0.0, 0.0, 0.27, 0.27, 0.15, 0.0, 0.19, 0.2, 0.13, 0.0], "other_optical_frequencies_cm-1": [46], "highest_polar_longitudinal_frequency_cm-1": 385}, "measured": ["Measured on ZnIn2S4 (phase not stated): electronic permittivity 6 (in the basal plane, 300 K, uniaxial (non-spinel) modification, infrared).", "Measured on ZnIn2S4 (layered): electronic permittivity 6 (in the basal plane, 300 K, infrared)."], "ground_state": {"method": "r²SCAN+rVV10", "program": "dft", "energy_above_hull_meV_per_atom": 78, "magnetic_order": "none"}, "notes_on_the_results": {"notes": ["The least direct gap is only 0.55 eV in r²SCAN+rVV10, whose gaps are usually too narrow, so the electronic permittivity and the figures that grow with it may be too large. In our tests r²SCAN's ε∞ was 7% above measurement in GaAs, but 29% in Cu₂O, whose band edge has d states.", "Of the 5.09 that the ions add to the mean permittivity, 1.31 comes from the vibration at 165 cm⁻¹ (kinetic energy 73% S and 23% Zn), 0.63 from that at 238 cm⁻¹ (79% S and 20% In) and 0.61 from that at 234 cm⁻¹ (78% S and 21% In). The lowest vibration that adds 0.1 or more is at 44 cm⁻¹ (52% Zn, 30% S and 19% In), and adds 0.11. The polar vibrations' mean frequency, weighted by what each adds and taken over inverse squares, is 163 cm⁻¹. That leaves out those under 44 cm⁻¹, which together add only 0.08.", "The lowest optical vibration's kinetic energy is 56% In, 32% S and 12% Zn, and the highest one's 87% S and 13% In.", "The lowest vibration at Γ, at 20 cm⁻¹, is too near zero to tell whether the crystal would distort.", "The remaining notes are on the crystal's structure and ground state.", "The crystal's relaxation moved far from the starting structure.", "The crystal lies 78 meV per atom above another structure of this formula, one from the Materials Project in space group Fd-3m.", "At its size, the gap in r²SCAN+rVV10 is typically 20 to 40% too narrow, by our tests, and can be under half the real one."]}, "run_times": {"this_property": ["r²SCAN+rVV10 finite-difference Γ-point phonons with their ground state (14 atoms, 169 k-points): 5.3 min on 16 vCPUs (Intel Xeon).", "r²SCAN DFPT permittivity and Born charges with their ground state (14 atoms, 169 k-points, further k-points of its own for the field's response): 4.9 min on 4 vCPUs (Intel Xeon 6975P-C).", "Together these used 1.7 vCPU-hours."]}}